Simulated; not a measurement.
{"formula": "Gd4PdCd", "space_group": "F-43m", "property": "orbital make-up of the electronic states", "method": {"name": "r²SCAN, with Löwdin's projections of the states", "program": "our DFT code", "known_error": "In our tests on 61 crystals, our DFT code and VASP agreed within 0.05 eV on a centre and 1 point on a share nine times in ten, but another choice of orbitals often changes a share by 10 to 60% of itself, and typically moves a centre by 0.1 eV, or by 0.3 for an early metal's d and 0.7 for a metal's p."}, "notes": ["Our DFT code projects the states on free atoms' orbitals, made orthogonal by Löwdin's method, and our own script averages over energy, so counts and shares are approximate.", "A shell's centre is the mean energy of the middle 80% of its filled states, over all its element's atoms, and its marks are the means around their 10% and 90% points. Its count includes its share of the bonds, so a formally empty shell has one too.", "In our tests against measurement (in arXiv:1505.05245 and arXiv:2007.11150), r²SCAN put the d states of Zn and Cd 1.6 to 3.2 eV too high.", "r²SCAN puts Gd's filled 4f states about 3 eV too high, and its empty ones too low.", "Energies are from the Fermi level, and states are counted down to −12 eV, or −17 for Gd 5d and Cd 4d. A shell may have gaps between its marks, so its centre is a mean and needn't be a level. Weight in a distant band can pull a mark far out, and the centre too.", "Densities of states are of both spins, and are converged to about 5%, except beside narrow peaks and in dips. Those at the Fermi level are averaged over about 0.1 eV, so beside a steep edge they take in its tail.", "The rest of the states lies in shells that aren't named, such as most elements' outer s, or in no orbital, as between the atoms. Most metals' empty p shells aren't projected on, so their neighbours' counts and shares take in part of that weight.", "The d shell of Gd is wide enough to take in part of the neighbours' states, so its weight in the filled states and at the Fermi level can be too high.", "These states are calculated without spin–orbit coupling, which would split Gd 4f.", "The remaining notes are on the crystal's structure and ground state.", "r²SCAN can choose the wrong magnetic order in a metal."], "caution": "The crystal's structure or ground state is in some doubt; see the notes after the results.", "structure": {"cell": {"a": 13.836}, "sites": [["Gd", "16e", 0.1033, 0.1033, 0.1033], ["Gd", "24f", 0.3148, 0, 0], ["Gd", "24g", 0.5593, 0.25, 0.25], ["Pd", "16e", 0.8944, 0.8944, 0.8944], ["Cd", "16e", 0.3301, 0.3301, 0.3301]], "relaxed_in": "r²SCAN", "starting_structure": "a calculated one from the Open Quantum Materials Database"}, "values": {"filled_shells": {"Gd 5d": {"electrons_per_atom": 2.2, "centre_eV": -1.5, "lower_mark_eV": -3.9, "upper_mark_eV": -0.3}, "Gd 4f": {"electrons_per_atom": 7.0, "centre_eV": -5.68, "lower_mark_eV": -5.8, "upper_mark_eV": -5.6}, "Pd 4d": {"electrons_per_atom": 9.2, "centre_eV": -3.8, "lower_mark_eV": -4.2, "upper_mark_eV": -3.3}, "Cd 4d": {"electrons_per_atom": 9.9, "centre_eV": -8.85, "lower_mark_eV": -9.1, "upper_mark_eV": -8.6}}, "states_at_the_fermi_level_per_eV_per_atom": 0.77, "mean_states_per_eV_per_atom_in_ranges_from_the_fermi_level": {"−1.5 to 0 eV": 0.77, "−0.3 to 0 eV": 0.64, "0 to 0.3 eV": 1.07, "0 to 1.5 eV": 2.47}, "shares_at_the_fermi_level_percent": {"Gd 5d": 71, "Gd 4f": 4, "Pd 4d": 3, "the rest": 22}, "states_at_the_fermi_level_per_eV_per_atom_of_its_element": {"Gd 5d": 0.82, "Gd 4f": 0.042, "Pd 4d": 0.13, "Cd 4d": 0.014}}, "ground_state": {"method": "r²SCAN", "program": "our DFT code", "energy_above_hull_meV_per_atom": 7, "magnetic_order": "ferrimagnetic", "kind_of_order_is_decided_in_this_method": false}, "notes_on_the_results": {"notes": ["Within 1.5 eV of the Fermi level the density of states, per eV and atom and averaged over about 0.1 eV, is highest (11.24) at the upper end of that range. Within 1.5 eV of the Fermi level it is lowest (0.61) at −1.30 eV.", "The remaining notes are on the crystal's structure and ground state.", "The magnetic order is undecided, since the lowest states are too close to rank with confidence. Its opposed Gd moments are equal, as in an antiferromagnet, and it counts as ferrimagnetic only because the cell that was calculated lacks the symmetry that relates their sites in the structure that is given.", "In its magnetic order, a distortion strains the crystal by up to 0.6% and shifts atoms by up to 0.06 Å, which is averaged out in the structure that is given."]}, "run_times": {"this_property": ["Our DFT code, r²SCAN single point with density of states (24 atoms, 5×5×5 k-mesh, 648-point k-mesh for the density of states, spin-polarised): 43 min on 16 vCPUs (Intel Xeon)."]}}